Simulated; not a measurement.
{"formula": "BaBi4O6Cl2", "space_group": "I4/mmm", "property": "optical response and colour of a metal", "method": {"name": "r²SCAN+rVV10", "program": "dft", "known_error": "In our tests on 21 metals, its reflectance near 633 nm missed the measured one by 4 percentage points in the median, but by 19 to 28 in copper, TiN and AuAl₂, and in an earlier test by 38 in VN."}, "notes": ["The spectrum is that of independent particles, without local fields or spin–orbit coupling. The free electrons' damping isn't calculated, but taken as 0.1 eV. The transitions between bands are smeared by 0.1 eV, and their lifetimes, which would smooth peaks and dips, are left out.", "A reflectance is a flat surface's at normal incidence, and the colour is that of its mirror reflection in daylight. They and ε are means over polarisations. The film is free-standing and has that mean ε, and the sunlight is AM1.5G. The sphere is far smaller than the wavelength, and a value for a range is a mean over photon energy.", "Local fields would change ε most for light polarised perpendicular to its layers."], "caution": "Some of these results are doubtful; see the notes after them.", "structure": {"cell": {"a": 3.935, "c": 31.367}, "sites": [["Ba", "2a", 0, 0, 0], ["Bi", "4e", 0, 0, 0.2892], ["Bi", "4e", 0, 0, 0.4113], ["O", "4d", 0, 0.5, 0.25], ["O", "8g", 0, 0.5, 0.0588], ["Cl", "4e", 0, 0, 0.1674]], "relaxed_in": "r²SCAN+rVV10", "starting_structure": "a calculated one from the Materials Project"}, "values": {"unscreened_plasma_energy_of_free_electrons_eV": null, "polarisation_of_plasmon_and_onset": "none, as they are those of the mean ε", "lowest_plasmon_eV": null, "interband_onset_eV": 0.96, "reflectance_percent": {"450 nm": 20, "550 nm": 19, "633 nm": 19, "650 nm": 19}, "permittivity_at_633_nm": {"ε1": 6.3, "ε2": 1.1}, "interband_ε2": {"0.5 eV": 0.01, "0.75 eV": 0.62, "1 eV": 1.1, "1.25 eV": 1.1, "1.5 eV": 0.94, "2 eV": 1.2, "3 eV": 1.7, "5 eV": 6.4}, "colour_CIELAB": {"L*": 51, "a*": 2, "b*": -2, "C*": 3}, "sunlight_absorbed_by_an_opaque_piece_percent": 81, "daylight_through_a_10_nm_film_percent": 81, "width_of_hyperbolic_range_eV": 0.0, "absorption_of_a_small_sphere_in_water_um2_per_um3": {"400 to 700 nm": 3.7, "700 to 1350 nm": 1.6}, "mean_interband_ε2_from_800_to_2500_nm": 0.81}, "ground_state": {"method": "r²SCAN+rVV10", "program": "dft", "energy_above_hull_meV_per_atom": 132, "magnetic_order": "none"}, "notes_on_the_results": {"notes": ["In this method it is a semimetal, whose few free carriers depend on how the Fermi level is smeared. Their plasma energy comes out about 0.8 eV (1.0 across c and 0.2 along c), which is too rough to count as a value, and the plasmon gets none either.", "Up to 8 eV, the mean ε₂ of the transitions between bands has local peaks of 1.2 at 1.1 eV and 7.7 at 5.8 eV. It first reaches 1 at 0.96 eV.", "The absorption of a small sphere of it in water has no strong, clear peak between 0.5 and 5 eV, but rises to 23 μm² per μm³ by 5 eV. The sphere's plasmon needs ε₁ near −3.5 and a small ε₂.", "From 6.88 eV to 8 eV, the highest that is looked at, ε₁ is negative for one polarisation and positive for another, and that is the widest of several such stretches. But to count as hyperbolic it has to be larger in size than ε₂ in both, and no such range is 0.05 eV wide. Within that stretch it comes nearest at 7.92 eV, where ε is −1.7 + 3.8i across c and 1.8 + 3.5i along c.", "The remaining notes are on the crystal's structure and ground state.", "The ground state's bands, in r²SCAN+rVV10, touch or overlap only slightly, and that functional can close a real gap.", "Spin–orbit coupling takes the ground state's density of states at the Fermi level from 0.08 to 0.10 per eV per atom."]}, "run_times": {"this_property": ["r²SCAN+rVV10 single point with independent-particle optics (13 atoms, 256 k-points, 76 empty bands): 19 min on 4 vCPUs (AMD EPYC)."]}}